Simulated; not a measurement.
{"formula": "Ag2CuAlO4", "space_group": "P2/m", "property": "dielectric response", "method": {"name": "r²SCAN finite displacements for the vibrations and the Born charges, by forces and Berry phases, and HSE06 perturbation theory for the electronic permittivity, at 0 K, in its magnetic order", "program": "dft", "known_error": "In our tests of this method on magnetic insulators in which HSE06 gave a value, most of them with a U, the electronic permittivity was typically 5% from the measured one (12 crystals, whose mean errors reached 10%), and the static one typically 7% (15, many measured at room temperature, whose mean errors reached 21%)."}, "notes": ["Perturbation theory here doesn't take r²SCAN with spin, so the electronic permittivity is HSE06's, on the same structure.", "The indices and the reflectance, at normal incidence, hold well below the gap and above the vibrations, and the polarisability is by Clausius and Mossotti's relation. A single permittivity is a mean over directions, and the single index and the reflectance follow from the mean electronic permittivity. The principal indices are listed lowest first, and the birefringence is their spread.", "Tensors have x along a and y in the plane of a and b, and a Born tensor is that of the atom at its site's listed position, with a row for each direction of the field. An element's sites are numbered in the structure's order.", "The listed frequencies are harmonic, at Γ and transverse, with each degenerate set given once. Stability away from Γ wasn't calculated.", "The remaining notes are on the crystal's structure and ground state.", "r²SCAN can choose the wrong magnetic order, or give one to a crystal that really has none."], "caution": "Some of these results are doubtful; see the notes after them.", "values": {"static_permittivity": 11.4, "electronic_permittivity": 7.51, "ionic_permittivity": 3.85, "refractive_index": 2.74, "principal_refractive_indices": [2.544, 2.803, 2.865], "birefringence": 0.321, "reflectance_below_the_gap": 0.217, "electronic_polarisability_Å3_per_formula_unit": 14.8, "static_permittivity_tensor": [[13.7, 0, -0.38], [0, 12.4, 0], [-0.38, 0, 7.95]], "electronic_permittivity_tensor": [[8.21, 0, 0.04], [0, 7.86, 0], [0.04, 0, 6.47]], "born_charges_e": [{"site": "Ag1", "mean": 1.2, "tensor": [[0.9, 0, -0.16], [0, 0.84, 0], [-0.22, 0, 1.86]]}, {"site": "Ag2", "mean": 1.11, "tensor": [[0.64, 0, 0.25], [0, 0.8, 0], [0.2, 0, 1.89]]}, {"site": "Cu", "mean": 2.12, "tensor": [[2.39, 0, 0.35], [0, 3.11, 0], [-0.02, 0, 0.85]]}, {"site": "Al", "mean": 3.02, "tensor": [[4.37, 0, -0.6], [0, 3.02, 0], [-0.39, 0, 1.68]]}, {"site": "O1", "mean": -1.79, "tensor": [[-1.79, 0, 0.24], [0, -2.15, 0], [0.26, 0, -1.42]]}, {"site": "O2", "mean": -1.94, "tensor": [[-2.36, 0, -0.16], [0, -1.74, 0], [-0.05, 0, -1.71]]}], "infrared_active_frequencies_cm-1": [89, 92, 94, 140, 154, 242, 255, 354, 403, 457, 493, 501, 510, 583, 639], "permittivity_that_each_adds": [0.19, 0.21, 0.11, 0.01, 0.04, 0.07, 0.0, 0.07, 0.38, 1.08, 1.05, 0.14, 0.08, 0.41, 0.01], "other_optical_frequencies_cm-1": [359, 382, 387, 463, 563, 664], "highest_polar_longitudinal_frequency_cm-1": 644}, "structure": {"cell": {"a": 5.064, "b": 2.917, "c": 6.367, "beta": 105.37}, "sites": [["Ag", "1a", 0, 0, 0], ["Ag", "1e", 0.5, 0.5, 0], ["Cu", "1f", 0, 0.5, 0.5], ["Al", "1g", 0.5, 0, 0.5], ["O", "2m", 0.1261, 0, 0.3392], ["O", "2n", 0.3985, 0.5, 0.6597]], "relaxed_in": "r²SCAN", "starting_structure": "a calculated one, made by putting other elements into a structure from the Materials Project or the Crystallography Open Database and relaxing it with the learned potential PET-OMat"}, "ground_state": {"method": "r²SCAN", "program": "dft", "energy_above_hull_meV_per_atom": 0, "magnetic_order": "antiferromagnetic"}, "notes_on_the_results": {"notes": ["Of the 3.85 that the ions add to the mean permittivity, 1.08 comes from the vibration at 457 cm⁻¹ (kinetic energy 68% O, 19% Cu and 13% Al), 1.05 from that at 493 cm⁻¹ (66% Al and 31% O) and 0.41 from that at 583 cm⁻¹ (72% O and 20% Al). The lowest vibration that adds 0.1 or more is at 89 cm⁻¹ (65% Ag, 17% Cu and 12% O), and adds 0.19. The polar vibrations' mean frequency, weighted by what each adds and taken over inverse squares, is 220 cm⁻¹.", "The lowest optical vibration's kinetic energy is 65% Ag, 17% Cu and 12% O, and the highest one's 100% O.", "Where the gap without exact exchange is narrow or closed, as it is here, HSE06's electronic permittivity can be far off.", "Whether it has a gap depends on its magnetic state, since it is a metal in at least one other that was tried.", "The structure's symmetry forbids piezoelectricity.", "A comparison in PBEsol, with a U of 7 eV on Cu, on the crystal relaxed again, gave no result. In PBEsol+U the crystal has no gap, so it screens a steady field completely. That relaxation, and any run in PBEsol with phonons or Berry phases, count in this record's times, but not in its values.", "The remaining notes are on the crystal's structure and ground state.", "Without a U, the gap in r²SCAN of a compound with moments on an open d shell can be several times too narrow."]}, "run_times": {"this_property": ["r²SCAN finite-difference Γ-point phonons with their ground state (16 atoms, 140 k-points, spin-polarised): 3.6 min on 16 vCPUs (AMD EPYC).", "r²SCAN single point with Berry-phase polarisation, 17 runs (16 atoms, 312 k-points, spin-polarised): 18 s to 2.1 min each on 16 vCPUs, summing to 16 min.", "HSE06 single point (16 atoms, 48 k-points, spin-polarised): 32 s on 16 vCPUs (AMD EPYC).", "HSE06 DFPT permittivity and Born charges with their ground state (16 atoms, 48 k-points, further k-points of its own for the field's response, spin-polarised): 5.0 min on 32 vCPUs (AMD EPYC).", "PBEsol+U single point, 8 runs (16 atoms, spin-polarised): from 8 s (30 k-points, light settings) to 25 s (48 k-points) on 4 vCPUs, summing to 2.5 min.", "PBEsol+U single point (16 atoms, 486 k-points, spin-polarised): 53 s on 16 vCPUs (AMD EPYC).", "PBEsol+U search for the lowest filling of the orbitals, 2 runs (16 atoms, 18 k-points, spin-polarised, light settings): 7 to 10 s each on 4 vCPUs.", "PBEsol+U relaxation, 2 runs (16 atoms, spin-polarised): 17 s (210 k-points, 3 steps) and 24 s (108 k-points, 9 steps) on 16 vCPUs (Intel Xeon).", "PBEsol+U single point with band energies, 3 runs (16 atoms, 486 k-points, spin-polarised): from 25 s (bands at 37 k-points) to 84 s (bands at 332 k-points) on 16 vCPUs, summing to 2.3 min.", "Together these used 9.4 vCPU-hours."]}}